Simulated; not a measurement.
{"formula": "LiVO2", "space_group": "C2/m", "property": "infrared spectrum", "method": {"name": "r²SCAN+U (U = 1 eV on V), from the harmonic vibrations at Γ and the Born charges, with those charges from Berry phases, and with the electronic permittivity in HSE06", "program": "dft", "known_error": "In our tests of r²SCAN on 200 measured infrared and Raman lines of 41 crystals, half of the frequencies were within 1.6% and nine in ten within 7%, soft ones worst, but no intensity was compared with a measurement; none of those tests was on a magnet."}, "notes": ["In our tests HSE06's electronic permittivity was 5% below the measured one in MnO, and 7 to 25% below PBEsol+U's in four oxides.", "Only a few kinds of bond are examined in naming a mode's motion, so it may also stretch others.", "The lines are at their harmonic, transverse frequencies. Stability away from Γ wasn't calculated. Intensities are areas, averaged over directions and for a mole of the formula as it's written. A relative one has the largest as 100, and is null where symmetry forbids the line. Brackets give the direction of the field that is absorbed. Only the main shares of the kinetic energy are given.", "The remaining notes are on the crystal's structure and ground state.", "In our tests on oxides, the gap in r²SCAN with a U missed measured ones by 0.5 eV on average, and was about as often too wide as too narrow.", "r²SCAN+U can choose the wrong magnetic order, or give one to a crystal that really has none.", "With a U, an order of the d orbitals can distort a crystal far more than it really does."], "caution": "The crystal's structure or ground state is in some doubt; see the notes after the results.", "structure": {"cell": {"a": 5.087, "b": 2.905, "c": 5.153, "beta": 110.09}, "sites": [["Li", "2a", 0, 0, 0], ["V", "2d", 0, 0.5, 0.5], ["O", "4i", 0.2402, 0, 0.7315]], "relaxed_in": "r²SCAN+U (U = 1 eV on V)", "starting_structure": "a calculated one from the Materials Project"}, "values": {"infrared_active_lines": 6, "strongest_line_cm-1": 428, "its_intensity_km_per_mol": 1160, "total_intensity_km_per_mol": 2979, "highest_polar_longitudinal_frequency_cm-1": 718, "lines": [{"frequency_cm-1": 233, "symmetry": "Bu (⊥ b)", "relative_intensity": 13, "raman_active": false, "kinetic_energy": "Li 92%", "motion": "stretches Li–O"}, {"frequency_cm-1": 233, "symmetry": "Au (∥ b)", "relative_intensity": 9, "raman_active": false, "kinetic_energy": "Li 92%", "motion": "stretches Li–O"}, {"frequency_cm-1": 372, "symmetry": "Bu (⊥ b)", "relative_intensity": 63, "raman_active": false, "kinetic_energy": "Li 67%, O 31%", "motion": "stretches Li–O"}, {"frequency_cm-1": 388, "symmetry": "Bg", "relative_intensity": null, "raman_active": true, "kinetic_energy": "O 100%"}, {"frequency_cm-1": 393, "symmetry": "Ag", "relative_intensity": null, "raman_active": true, "kinetic_energy": "O 100%"}, {"frequency_cm-1": 428, "symmetry": "Au (∥ b)", "relative_intensity": 100, "raman_active": false, "kinetic_energy": "O 63%, V 36%", "motion": "stretches V–O"}, {"frequency_cm-1": 470, "symmetry": "Bu (⊥ b)", "relative_intensity": 67, "raman_active": false, "kinetic_energy": "O 62%, V 38%", "motion": "stretches V–O"}, {"frequency_cm-1": 576, "symmetry": "Bu (⊥ b)", "relative_intensity": 4, "raman_active": false, "kinetic_energy": "V 41%, O 34%, Li 25%", "motion": "stretches V–O"}, {"frequency_cm-1": 595, "symmetry": "Ag", "relative_intensity": null, "raman_active": true, "kinetic_energy": "O 100%"}]}, "ground_state": {"method": "r²SCAN+U", "program": "dft", "energy_above_hull_meV_per_atom": 0, "magnetic_order": "antiferromagnetic", "kind_of_order_is_decided_in_this_method": false}, "notes_on_the_results": {"notes": ["By symmetry, the optical modes are 2Ag + Bg, seen in Raman spectra alone; and 2Au + 4Bu, seen in infrared spectra alone.", "The Born charges, as means over directions and each element's atoms, are 1.24 for Li, 3.05 for V and −2.14 for O. A line's dipole needn't follow from the mean Born charges, since their principal values run from 1.06 to 1.58 for Li, from 1.83 to 4.06 for V and from −2.56 to −1.70 for O.", "The remaining notes are on the crystal's structure and ground state.", "The crystal's relaxation began in space group R-3m with 4 atoms in the primitive cell, and didn't keep that symmetry.", "The magnetic order is undecided, since the states that were compared may fill their orbitals differently."]}, "run_times": {"this_property": ["r²SCAN+U finite-difference Γ-point phonons with their ground state (8 atoms, 324 k-points, spin-polarised): 61 s on 16 vCPUs (AMD EPYC).", "r²SCAN+U single point with Berry-phase polarisation, 9 runs (8 atoms, 728 k-points, spin-polarised): 10 to 25 s each on 16 vCPUs (AMD EPYC), summing to 2.9 min.", "HSE06 single point (8 atoms, 120 k-points, spin-polarised): 88 s on 16 vCPUs (AMD EPYC).", "HSE06 DFPT permittivity and Born charges with their ground state (8 atoms, 120 k-points, further k-points of its own for the field's response, spin-polarised): 84 s on 16 vCPUs (AMD EPYC).", "Together these used 1.8 vCPU-hours."]}}